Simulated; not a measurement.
{"material": "amorphous Si₅₆Sr₂₃Al₁₅B₆ oxide", "family": "silicate glasses and oxynitrides", "design": {"base": "Si", "second": "B", "second_percent": 6, "third": "Sr", "third_percent": 23, "fourth": "Al", "fourth_percent": 15, "nitrogen": 0}, "nominal_atomic_percent": {"Al": 5.63, "B": 2.25, "O": 62.48, "Si": 21.01, "Sr": 8.63}, "method": "One cell of this glass, which learned potentials quenched from the melt and DFT then relaxed. One cell's values scatter about the glass's. Springs kept the hot anions from pairing. So fast a quench leaves more disorder than a real glass has, and the composition may really crystallise or unmix. VASP then calculated the cells in r²SCAN+rVV10 at one k-point, without spin. A cell counts as relaxed if no force is over 0.15 eV/Å. A learned potential proposes how the ions follow a strain or a field, and directions in which it slides are pinned. That can leave one cell's modulus a fifth too high. The moduli are Voigt's averages, an upper bound. Neighbours are counted within 1.32 times the cation's usual distance to its three nearest anions, and their means are over the cations. The mean bond length averages each kind of bond's median. The formation energy is from the elements' crystals and molecules, whose runs had their own cutoff and k-meshes, with no correction. The electrons' responses are plain r²SCAN's. The spectrum is of independent electrons on a finer mesh, with the empty bands raised by HSE06's shift. Tauc's line is fitted where α is 30,000 to 200,000 per cm, and no gap is given where it ends well below the cells' lowest transitions. The index is at 633 nm, from ε∞ in a finite field, with that spectrum's dispersion.", "check_against_measurements": {"summary": "Against measurements on dense films and bulk glasses of oxides and oxynitrides, this method's mean error, and its root-mean-square error in a change, were: density 1% low and 5% (45 cases); Young's modulus 18% low and 21% (29 cases); index 1% high and 3% (34 cases); dielectric constant κ 3% low and 37% (76 cases); Tauc gap 13% low and 23% (31 cases, and 1 with no value). Over amorphous materials of all sorts, they were 1% high and 2% for 50 bond lengths, and 1% high and 13% for 53 coordination numbers. No formation energy or thermal conductivity was compared.", "properties": {"density": {"bar": "met", "least_change_taken_as_resolved": "12%"}, "Young's modulus": {"bar": "missed, with an error in a change of 21% (23% among films), against a bar of 11% and 64% for predicting no change", "least_change_taken_as_resolved": "26%"}, "refractive index": {"bar": "missed, with an error in a change of 4.1% among films, against a bar of 3.5% and 19% for predicting no change", "least_change_taken_as_resolved": "7%"}, "dielectric constant κ": {"bar": "missed, with an error in a change of 37% (45% among films), against a bar of 15% and 90% for predicting no change", "least_change_taken_as_resolved": "57%"}, "Tauc gap": {"bar": "missed, with an error in a change of 23%, against a bar of 9% and 39% for predicting no change", "least_change_taken_as_resolved": "26%"}, "mean bond length": {"bar": "missed, with an error in a change of 2.7% among films, against a bar of 2% and 22% for predicting no change", "least_change_taken_as_resolved": "4%"}, "mean coordination number": {"bar": "missed, with an error in a change of 13% (15% among films), against a bar of 10% and 69% for predicting no change", "least_change_taken_as_resolved": "17%"}}}, "atoms_in_the_cell": {"Al": 5, "B": 3, "O": 63, "Si": 21, "Sr": 9}, "density_g_per_cm3": 2.885, "youngs_modulus_gpa": 62.818, "mean_coordination": 4.684, "mean_bond_length_angstrom": 1.985, "formation_energy_ev_per_atom": -3.081, "bulk_modulus_gpa": 44.979, "shear_modulus_gpa": 24.786, "failures": [], "structure_from_the_learned_potential": {"cubic_cell_side_angstrom": 11.398, "positions_angstrom": {"Al": [[6.133, 6.03, 8.533], [2.415, 6.869, 11.132], [8.064, 1.263, 4.936], [5.037, 9.188, 0.188], [10.829, 3.619, 4.166]], "B": [[5.574, 0.508, 1.174], [1.269, 0.872, 7.173], [0.442, 3.8, 1.879]], "O": [[6.686, 6.279, 6.668], [2.982, 7.173, 9.44], [2.006, 1.399, 6.052], [4.907, 2.365, 9.712], [3.147, 9.404, 8.047], [10.813, 8.729, 8.788], [4.768, 7.565, 5.13], [5.501, 10.855, 4.866], [10.648, 11.215, 1.96], [7.745, 7.19, 2.841], [5.545, 6.498, 10.167], [3.385, 8.63, 3.152], [6.51, 1.907, 4.585], [4.86, 9.185, 9.852], [6.454, 8.505, 0.886], [4.026, 2.674, 0.91], [5.031, 7.549, 7.801], [11.055, 1.896, 3.65], [10.913, 9.5, 11.326], [2.224, 1.757, 10.766], [2.774, 3.603, 8.803], [10.686, 10.812, 4.6], [1.29, 9.556, 1.952], [1.886, 1.165, 8.439], [5.447, 0.534, 2.523], [8.709, 0.776, 3.366], [7.906, 11.109, 5.811], [9.586, 4.665, 10.372], [9.744, 3.464, 7.994], [0.755, 7.24, 10.689], [9.478, 4.685, 4.14], [7.888, 6.12, 0.441], [5.2, 4.582, 8.206], [5.536, 6.175, 1.497], [7.833, 5.966, 9.002], [10.275, 8.548, 2.362], [10.619, 3.654, 1.387], [9.571, 7.334, 10.535], [1.091, 8.1, 6.974], [6.281, 1.577, 0.522], [6.742, 8.889, 6.097], [1.891, 6.909, 1.625], [9.492, 1.984, 10.192], [2.358, 6.701, 4.735], [1.64, 3.496, 1.246], [3.933, 1.521, 4.494], [3.0, 3.852, 5.359], [2.757, 9.331, 5.47], [5.856, 10.972, 7.569], [2.269, 0.962, 1.944], [11.326, 3.667, 5.902], [9.165, 2.152, 5.898], [3.39, 8.518, 0.524], [3.48, 5.471, 0.096], [1.14, 10.776, 7.003], [4.278, 2.27, 7.139], [10.891, 6.192, 7.583], [11.27, 1.346, 7.237], [5.899, 4.171, 11.291], [0.356, 3.28, 9.544], [5.071, 10.949, 0.385], [9.854, 8.337, 6.362], [0.637, 4.415, 3.123]], "Si": [[10.315, 0.472, 3.464], [6.938, 7.077, 1.479], [3.27, 7.98, 4.648], [5.08, 5.61, 0.012], [10.928, 8.181, 10.351], [10.1, 3.311, 9.608], [2.433, 8.396, 1.856], [1.724, 2.469, 9.41], [5.828, 7.571, 6.327], [5.271, 2.715, 11.289], [2.469, 2.124, 0.941], [3.995, 8.244, 8.894], [10.428, 2.638, 6.761], [4.352, 3.287, 8.423], [11.072, 9.651, 1.552], [1.998, 9.421, 6.911], [5.378, 0.892, 4.097], [8.66, 6.012, 10.377], [6.419, 10.515, 6.195], [10.919, 7.762, 7.42], [3.309, 2.367, 5.782]], "Sr": [[8.772, 8.977, 4.194], [1.889, 11.301, 3.927], [9.929, 6.054, 2.194], [8.973, 1.974, 1.016], [2.989, 5.046, 2.97], [1.69, 5.403, 6.779], [8.916, 5.375, 6.408], [9.963, 10.687, 7.14], [4.239, 0.038, 9.126]]}}, "structure_relaxed_by_dft": {"cubic_cell_side_angstrom": 11.37, "positions_angstrom": {"Al": [[6.118, 6.014, 8.502], [2.396, 6.817, 11.093], [8.043, 1.271, 4.916], [5.02, 9.167, 0.185], [10.82, 3.623, 4.17]], "B": [[5.555, 0.5, 1.17], [1.251, 0.864, 7.152], [0.456, 3.804, 1.878]], "O": [[6.668, 6.25, 6.644], [2.963, 7.124, 9.398], [1.987, 1.4, 6.03], [4.905, 2.351, 9.688], [3.128, 9.372, 8.032], [10.793, 8.713, 8.752], [4.767, 7.54, 5.099], [5.475, 10.824, 4.864], [10.647, 11.202, 1.948], [7.718, 7.167, 2.861], [5.528, 6.485, 10.138], [3.392, 8.591, 3.125], [6.488, 1.906, 4.564], [4.851, 9.148, 9.823], [6.436, 8.495, 0.896], [4.034, 2.646, 0.912], [5.007, 7.516, 7.768], [11.033, 1.915, 3.626], [10.909, 9.496, 11.279], [2.221, 1.743, 10.744], [2.77, 3.588, 8.779], [10.671, 10.798, 4.587], [1.293, 9.521, 1.947], [1.873, 1.153, 8.42], [5.435, 0.512, 2.516], [8.691, 0.781, 3.348], [7.887, 11.088, 5.783], [9.571, 4.68, 10.364], [9.71, 3.462, 7.99], [0.741, 7.205, 10.651], [9.456, 4.672, 4.126], [7.867, 6.117, 0.454], [5.196, 4.562, 8.179], [5.511, 6.164, 1.498], [7.81, 5.96, 8.983], [10.239, 8.545, 2.34], [10.612, 3.685, 1.358], [9.526, 7.355, 10.508], [1.085, 8.071, 6.934], [6.286, 1.564, 0.524], [6.729, 8.867, 6.095], [1.878, 6.869, 1.609], [9.452, 2.002, 10.203], [2.347, 6.684, 4.725], [1.663, 3.468, 1.278], [3.91, 1.515, 4.473], [3.004, 3.857, 5.354], [2.765, 9.309, 5.449], [5.842, 10.946, 7.566], [2.284, 0.923, 1.94], [11.31, 3.666, 5.904], [9.131, 2.17, 5.883], [3.38, 8.476, 0.504], [3.467, 5.426, 0.085], [1.126, 10.745, 6.971], [4.268, 2.247, 7.117], [10.856, 6.169, 7.572], [11.225, 1.34, 7.222], [5.902, 4.16, 11.274], [0.355, 3.275, 9.53], [5.028, 10.927, 0.372], [9.821, 8.32, 6.334], [0.644, 4.427, 3.124]], "Si": [[10.3, 0.485, 3.446], [6.916, 7.065, 1.494], [3.269, 7.958, 4.625], [5.066, 5.591, 0.011], [10.9, 8.169, 10.315], [10.071, 3.32, 9.604], [2.427, 8.356, 1.838], [1.717, 2.457, 9.392], [5.818, 7.546, 6.303], [5.276, 2.7, 11.262], [2.477, 2.099, 0.948], [3.98, 8.207, 8.871], [10.395, 2.642, 6.754], [4.349, 3.267, 8.398], [11.055, 9.642, 1.534], [1.989, 9.395, 6.884], [5.356, 0.885, 4.084], [8.635, 6.016, 10.359], [6.403, 10.493, 6.188], [10.888, 7.737, 7.388], [3.295, 2.361, 5.764]], "Sr": [[8.742, 8.974, 4.178], [1.878, 11.26, 3.928], [9.927, 6.056, 2.202], [8.923, 2.046, 1.056], [3.005, 5.013, 2.981], [1.702, 5.4, 6.792], [8.888, 5.358, 6.38], [9.912, 10.663, 7.148], [4.209, 0.028, 9.116]]}}, "run_times": ["melt and quench on the learned potential PET-MAD-S 1.6 (with VASP's single points, to correct its pressure), 6 runs (99 to 101 atoms): 3,829 to 7,726 s each on 4 vCPUs (AMD EPYC, Intel Xeon).", "r²SCAN+rVV10 relaxation in VASP, 6 runs (99 to 101 atoms): 404 to 1,792 s each on 16 vCPUs (AMD EPYC, Intel Xeon).", "r²SCAN response to a field in VASP, 4 runs (99 to 101 atoms): 1,536 to 2,128 s each on 16 vCPUs (AMD EPYC, Intel Xeon).", "r²SCAN+rVV10 force constants in VASP, 4 runs (99 to 101 atoms): 672 to 988 s each on 16 vCPUs (AMD EPYC, Intel Xeon).", "r²SCAN+rVV10 elastic constants in VASP, 6 runs (99 to 101 atoms): 891 to 1,692 s each on 16 vCPUs (AMD EPYC).", "HSE06 levels in VASP, 4 runs (99 to 101 atoms): 150 to 248 s each on 16 vCPUs (AMD EPYC, Intel Xeon).", "r²SCAN optical spectrum in VASP, 4 runs (99 to 101 atoms): 408 to 1,008 s each on 16 vCPUs (AMD EPYC, Intel Xeon).", "r²SCAN response to a field in VASP (again, by damped steps, as the Born charges had missed their sum rule) (99 atoms): 2,276 s on 16 vCPUs (AMD EPYC)."]}